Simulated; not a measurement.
{"formula": "LaPuO2I2", "space_group": "P4mm", "property": "effective masses", "method": {"name": "r²SCAN+rVV10 without spin–orbit coupling or phonons, as the bare bands' conductivity masses, averaged over each edge's carriers at 300 K", "program": "The DFT code and BoltzTraP2 26.3.1"}, "notes": ["A carrier's mass is the harmonic mean over directions.", "The distance to the next band is the least at one k-point, among the states within 0.1 eV of the edge.", "The masses are averaged over magnetic domains.", "The moments are held in their order, which a real crystal may have lost at 300 K. Another order, even of nearly the same energy, can halve or double a heavy mass.", "Values are capped at 50 mₑ. A heavier mass is only rough, and the interpolation's noise can make it far too light.", "The magnetic cell is 4 times as large as the crystal's primitive cell. That folds the bands, so the next band can be the same one, brought from another wavevector.", "In reality an actinide's 5f bands are much changed by spin–orbit coupling and by correlation, which are left out, so the figures for any edge that is made of them are only a rough guide.", "The remaining notes are on the crystal's structure and ground state.", "A partly filled 5f shell has several states in r²SCAN, and a calculation can end in one that is up to 0.1 eV per atom above the lowest, with another gap and another ranking of the magnetic orders.", "r²SCAN puts the filled 5f levels of plutonium too high and the empty ones too low, so the real gap may be much wider than r²SCAN's, as it was by 1.5 to 2 eV in our tests of three dioxides.", "r²SCAN+rVV10 can choose the wrong magnetic order, or give one to a crystal that really has none."], "caution": "Some of these results are doubtful; see the notes after them.", "structure": {"cell": {"a": 4.086, "c": 9.183}, "sites": [["La", "1a", 0, 0, 0], ["Pu", "1b", 0.5, 0.5, 0.2591], ["O", "2c", 0.5, 0, 0.1331], ["I", "1a", 0, 0, 0.4588], ["I", "1b", 0.5, 0.5, 0.7943]], "relaxed_in": "r²SCAN+rVV10", "starting_structure": "a calculated one from the Open Quantum Materials Database"}, "values": {"electron_mass_mₑ": 13, "electron_masses_by_direction_mₑ": {"in the ab plane": 8.8, "along c": "over 50"}, "electron_density_of_states_mass_mₑ": 9.1, "effective_density_of_conduction_states_at_300_K_per_cm3": 6.9e+20, "distance_to_the_next_conduction_band_of_its_spin_eV": 0.03, "hole_mass_mₑ": 48, "hole_masses_by_direction_mₑ": {"in the ab plane": "over 50", "along c": 35}, "hole_density_of_states_mass_mₑ": 21, "effective_density_of_valence_states_at_300_K_per_cm3": 2.3e+21, "distance_to_the_next_valence_band_of_its_spin_eV": 0.0}, "ground_state": {"method": "r²SCAN+rVV10", "program": "dft", "energy_above_hull_meV_per_atom": 7, "magnetic_order": "antiferromagnetic"}, "notes_on_the_results": {"notes": ["Electrons: 8.75 mₑ in the ab plane and 920 along c, with a harmonic mean of 13.1. Their density-of-states mass, with all bands and valleys, is 9.13 mₑ. At the edge's own wavevector, the next band of its spin lies 0.07 eV higher. Among the states within 0.1 eV of the edge, that vertical distance falls to about 0.03 eV.", "Holes: 59 mₑ in the ab plane and 35.0 along c, with a harmonic mean of 47.8. Their density-of-states mass, with all bands and valleys, is 20.5 mₑ. At the edge's own wavevector, the next band of its spin lies 0.02 eV lower. Among the states within 0.1 eV of the edge, that vertical distance falls to zero.", "The gap of these bands, 0.48 eV, is well under HSE06's, 2.96, so their edges may be other states than the real ones, or have other shapes.", "The remaining notes are on the crystal's structure and ground state.", "The ground state's moments on plutonium are the spins alone, without the orbital moments that spin–orbit coupling brings. The real moments on plutonium, and their order, may be quite different, or they may vanish.", "In its magnetic order, a distortion shifts atoms by up to 0.02 Å, which is averaged out in the structure that is given.", "The ground state's band edges weren't searched for again with spin–orbit coupling, so its gap with that may be too wide."], "on_the_method": {"known_error": "We have no test on magnets or on bands as narrow as its electrons' and holes', whose masses depend strongly on the functional, and whose real carriers often hop as small polarons."}}, "run_times": {"this_property": ["r²SCAN+rVV10 single point with band energies, 5 runs (24 atoms, 72 k-points, spin-polarised): from 2.1 min (bands at 1 k-point) to 22 min (bands at 320 k-points) on 16 vCPUs, summing to 42 min.", "BoltzTraP2, band interpolation and Boltzmann transport (24 atoms, 16 bands, 99 irreducible k-points): 3 s on 4 vCPUs (AMD EPYC).", "Together these used 11 vCPU-hours."]}}